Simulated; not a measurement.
{"formula": "Na3LiZr2S6", "space_group": "C2/m", "property": "band gap", "method": {"name": "HSE06, without phonons or spin–orbit coupling, but for the values that name the coupling", "program": "dft", "known_error": "In our tests on 150 semiconductors to which it gave 1 to 4 eV, HSE06 missed the measured gap by 0.3 eV on average, and was up to about 1 eV too narrow in ionic ones."}, "notes": ["Coordinates of k are in the reciprocal axes of the conventional cell."], "structure": {"cell": {"a": 6.552, "b": 11.348, "c": 6.906, "beta": 108.48}, "sites": [["Na", "2a", 0, 0, 0], ["Na", "4g", 0, 0.3388, 0], ["Li", "2d", 0, 0.5, 0.5], ["Zr", "4h", 0, 0.1676, 0.5], ["S", "4i", 0.2254, 0, 0.7195], ["S", "8j", 0.2478, 0.3259, 0.72]], "relaxed_in": "r²SCAN", "starting_structure": "a calculated one from the Alexandria database"}, "values": {"band_gap_eV": 2.55, "gap_type": "indirect", "valence_top_at": "Γ", "conduction_bottom_at": "zone-boundary point k = (0, 1, 0)", "least_direct_gap_eV": 2.71, "least_direct_gap_at": "zone-boundary point k = (0, 1, 0)", "band_gap_with_spin_orbit_eV": 2.52}, "ground_state": {"method": "r²SCAN", "program": "dft", "energy_above_hull_meV_per_atom": 0, "band_gap_eV": 2.01, "magnetic_order": "none"}, "notes_on_the_results": {"notes": ["The gap with spin–orbit coupling is HSE06's, less the 0.03 eV that the coupling takes from the gap in r²SCAN on this structure."]}, "run_times": {"this_property": ["HSE06 single point with band energies (12 atoms, 36 k-points, bands at 3 k-points): 13 s on 16 vCPUs (Intel Xeon).", "r²SCAN+SOC single point with band energies (12 atoms, 36 k-points, with a search for the band edges over many further k-points): 9 s on 16 vCPUs (Intel Xeon).", "Together these used 5.9 vCPU-minutes.", "Of these, the runs added for a study of the band edges with spin–orbit coupling (methods run: r²SCAN+SOC) used 2.4 vCPU-minutes.", "A calculation may also rest on runs that weren't added for it."]}}